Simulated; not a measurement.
{"formula": "BaSnSi3O9", "space_group": "P-6c2", "property": "lattice thermal conductivity", "of": {"temperature_K": 600}, "method": {"name": "the phonons' Boltzmann equation with three-phonon, four-phonon and isotope scattering, and wave-like tunnelling between branches, on forces from r²SCAN", "program": "The DFT code, phono3py 4.13 and FourPhonon 1.3, with our own scripts for the force constants", "known_error": "In our test of r²SCAN near 300 K on 44 crystals that are bonded in three dimensions, it lay typically 13% above single crystals' measured values and 50% above polycrystals', and one in ten was off by a factor of 2."}, "notes": ["The conductivity is a mean over directions, for the perfect lattice as it is at 0 K, whether or not that survives to this temperature.", "The force constants were fitted to the forces in 50 randomly displaced supercells, with Born charges found by perturbation theory with r²SCAN.", "The strongest bonds set the cubic forces' share, which says little of a loosely held atom.", "The carriers' medians are weighted by the heat that each mode carries, and that of the free path needn't be the product of the other two. These medians follow whichever modes still carry the heat, so more scattering can raise them.", "Branches are counted from the lowest at each wavevector.", "The phonons' mesh has 245 wavevectors, and a listed mode's share of the heat is that of all its equivalent wavevectors together. The modes nearest Γ also stand for the longer waves that the mesh misses, so their shares, and those of the lowest frequencies, depend on the mesh. The four-phonon rates are sampled at random, so the lifetime and share of a mode that is scattered mostly that way can be far off.", "Tunnelling between branches is in the conductivity, and is left out of the shares of the heat and of the medians.", "The grains' walls are taken to scatter every phonon. The values by axis within one grain have the bulk crystal's tunnelling.", "An element's sites are numbered in the order in which the structure lists them.", "Wavevectors q are in the reciprocal axes of the conventional cell.", "The values leave out spin–orbit coupling.", "The remaining notes are on the crystal's structure and ground state.", "The gap in r²SCAN is typically 20 to 30% too narrow, by our tests."], "structure": {"cell": {"a": 6.753, "c": 9.888}, "sites": [["Ba", "2a", 0, 0, 0], ["Sn", "2c", "1/3", "2/3", 0], ["Si", "6k", 0.4479, 0.0503, 0.25], ["O", "6k", 0.4173, 0.2774, 0.25], ["O", "12l", 0.0873, 0.41, 0.1144]], "relaxed_in": "r²SCAN", "starting_structure": "a measured one from the Crystallography Open Database"}, "values": {"conductivity_W_per_m_K": 1.9, "conductivity_by_axis_W_per_m_K": {"a": 1.6, "b": 1.6, "c": 2.5}, "isotopically_pure_conductivity_W_per_m_K": 1.9, "conductivity_in_100_nm_grains_W_per_m_K": 1.6, "conductivity_by_axis_within_one_100_nm_grain_W_per_m_K": {"a": 1.4, "b": 1.4, "c": 2.2}, "frequency_below_which_heat_is_carried_in_100_nm_grains_cm-1": {"50%": 76, "90%": 342}, "percent_of_heat_by_the_lowest_three_branches_in_100_nm_grains": 47, "lattice_thermal_diffusivity_mm2_per_s": 0.74, "isochoric_heat_capacity_MJ_per_m3_K": 2.58, "heat_carriers": {"median_free_path_nm": 11, "median_speed_km_per_s": 3.0, "median_lifetime_ps": 4.3, "percent_of_heat_capacity_that_carries_half_the_heat": 0.54}, "frequency_below_which_heat_is_carried_cm-1": {"50%": 53, "90%": 309}, "percent_of_heat_by_frequency_cm-1": {"0 to 50": 41, "50 to 100": 26, "100 to 150": 9, "150 to 200": 6, "200 to 250": 3, "250 to 300": 4, "300 to 350": 3, "350 to 400": 1, "400 to 450": 1, "450 to 500": 2, "over 500": 4}, "percent_of_heat_by_branch": {"1": 17, "2": 28, "3": 12, "4": 1, "5": 2, "6": 3, "7 to 84": 37}, "modes_that_carry_the_most_heat": [{"branch": 2, "at": "q = (1/7, 0, 1/5)", "equivalent_wavevectors": 12, "frequency_cm-1": 37, "speed_km_per_s": 3.1, "lifetime_ps": 19, "percent_of_heat": 10.6}, {"branch": 2, "at": "q = (1/7, 0, 0)", "equivalent_wavevectors": 6, "frequency_cm-1": 29, "speed_km_per_s": 3.3, "lifetime_ps": 18, "percent_of_heat": 7.0}, {"branch": 3, "at": "q = (1/7, 0, 0)", "equivalent_wavevectors": 6, "frequency_cm-1": 53, "speed_km_per_s": 6.2, "lifetime_ps": 5.0, "percent_of_heat": 7.0}, {"branch": 1, "at": "q = (1/7, 0, 1/5)", "equivalent_wavevectors": 12, "frequency_cm-1": 36, "speed_km_per_s": 3.0, "lifetime_ps": 9.4, "percent_of_heat": 5.2}, {"branch": 1, "at": "q = (0, 0, 1/5)", "equivalent_wavevectors": 2, "frequency_cm-1": 25, "speed_km_per_s": 3.7, "lifetime_ps": 24, "percent_of_heat": 3.5}, {"branch": 2, "at": "q = (0, 0, 1/5)", "equivalent_wavevectors": 2, "frequency_cm-1": 25, "speed_km_per_s": 3.7, "lifetime_ps": 24, "percent_of_heat": 3.5}, {"branch": 3, "at": "q = (0, 0, 1/5)", "equivalent_wavevectors": 2, "frequency_cm-1": 45, "speed_km_per_s": 5.9, "lifetime_ps": 8.5, "percent_of_heat": 3.2}, {"branch": 1, "at": "q = (1/7, 0, 0)", "equivalent_wavevectors": 6, "frequency_cm-1": 28, "speed_km_per_s": 3.1, "lifetime_ps": 6.5, "percent_of_heat": 2.2}], "heat_capacity_weighted_anharmonic_linewidth_percent_of_frequency": 3.7, "cubic_forces_at_classical_thermal_displacements_percent_of_harmonic": 19, "four_phonon_percent_of_heat_carrying_phonons_scattering": 15, "tunnelling_percent_of_conductivity": 30}, "ground_state": {"method": "r²SCAN", "program": "dft", "energy_above_hull_meV_per_atom": 0, "magnetic_order": "none"}, "notes_on_the_results": {"notes": ["The conductivity would be 17% higher without four-phonon scattering, and unchanged in the relaxation-time approximation.", "Our own correction for the longest sound waves, which phono3py's mesh samples poorly, gives 12% of the conductivity.", "Tunnelling isn't calculated again for the mean values without four-phonon scattering, with one isotope of each element and in grains, but is held at 0.57 W/(m K).", "By the fitted force constants, the lowest optical mode at Γ is 63 cm⁻¹, moving the atoms mostly along c, with 70% of its kinetic energy on Ba, 14% on Sn and 11% on O; and the lowest mode of the waves that double the cell, at M, is 33 cm⁻¹, moving the atoms mostly along c, with 82% of its kinetic energy on Ba and 15% on O (12% on O2). Under 40 cm⁻¹ the fit can be off by tens of cm⁻¹, and can hide a weak instability.", "A separate calculation of its harmonic spectrum, by frozen waves, found no imaginary mode at its own wavevectors."]}, "run_times": {"this_property": ["Drawing of randomly displaced supercells: 2 s on 4 vCPUs (AMD EPYC).", "r²SCAN single point, 44 runs: from 9 s (112 atoms, 2 k-points) to 39 s (140 atoms, 4 k-points) on 16 vCPUs, summing to 12 min.", "r²SCAN single point, 10 runs: from 14 s (84 atoms, 1 k-point) to 21 s (112 atoms, 1 k-point) on 4 vCPUs (AMD EPYC), summing to 2.8 min.", "r²SCAN DFPT permittivity and Born charges with their ground state (28 atoms, 48 k-points, further k-points of its own for the field's response): 22 s on 16 vCPUs (Intel Xeon).", "phono3py and FourPhonon, phonon Boltzmann transport with three-phonon scattering and randomly sampled four-phonon processes, after a fit of force constants to given forces (28 atoms, 245 three-phonon q-points): 4.2 min on 16 vCPUs (AMD EPYC).", "Together these used 4.5 vCPU-hours."]}}